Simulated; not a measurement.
{"property": "capture of carriers at a defect's level", "host": "4H-SiC", "formula": "SiC", "space_group": "P6_3mc", "defect": "P on a site of Si next to Sc on a site of Si", "symbol": "P_Si–Sc_Si", "level": "(+1/0)", "lies_on": "the quasi-cubic site of Si and the quasi-cubic site of Si", "series": ["Capture at the levels of P_Si–Sc_Si in 4H-SiC", "Capture at the (+1/0) level of P_Si in 4H-SiC, alone and with a neighbouring defect", "Capture at the (+1/0) level of Sc_Si in 4H-SiC, alone and with a neighbouring defect"], "method": "Every value is calculated by DFT, and not measured, in our plane-wave PAW DFT code. Each is under its method's name: the screened hybrid HSE06; DD-r²SCAN, which is r²SCAN with a share of 1/ε∞ = 0.151 of unscreened exact exchange; the middle-range hybrid HISS; or plain r²SCAN, whose gap is too narrow. The cell has 160 sites, on r²SCAN's lattice, with a shifted 2×2×2 k-mesh and smooth cutoffs centred on 390 eV (HSE06, DD-r²SCAN, HISS and r²SCAN). Each charge's start came from a search of many sites, shapes and spins in r²SCAN and HSE06, on an earlier build. HSE06 relaxed those starts. To find two states that a downhill path joins, one charge's structure is then given the other charge and relaxed. Each method relaxed both states at those spins, and followed each along the line through the minima, with closed shells kept unpolarised. Lower electronic states were searched for at both minima's structures, and not at the other points. The points take a looser SCF tolerance than the default, which moved a test's energy by under 0.2 meV. Where the carrier leaves its orbital on the defect, the difference of the two curves is extended as a straight line. Levels have Kumagai and Oba's correction (Phys. Rev. B 89, 195205), and count from that method's own band edges. The ions beyond the cell are added, as a second vibration that a point charge displaces, to the relaxation energies, Huang–Rhys factors, light, barriers and cross-sections. Cross-sections follow Alkauskas, Yan and Van de Walle (Phys. Rev. B 90, 075202), on each method's anharmonic curves. All take HSE06's electron–phonon coupling with the bands within 26 meV of the edge, uncorrected for the cell's charge, and a point charge's Sommerfeld factor at HSE06's harmonic mean mass. That analysis is by our own code. There is no spin–orbit coupling, dispersion term, vibrational entropy or narrowing of the gap by vibrations.", "lab_check": {"result": "This kind missed most of the marks that were set before it was compared with measurements. Only its levels passed. The figures are HSE06's, mostly for Si, Ge and GaN, and no gate oxide or silicon nitride was checked.", "levels": "Passed in HSE06 and DD-r²SCAN, and missed in the other two. 55 of 57 were found, and missed by 0.13 eV on average (10% of the gap), and by up to 0.67. DD-r²SCAN's missed by 0.13, HISS's by 0.18 and r²SCAN's by 0.28. Differences within a host missed by 0.14 eV, which is 90% of their mean size, though those over 0.2 eV had the right sign in 93% of pairs. The only three in oxides (Ga₂O₃ and ZnO) were all about 0.4 eV too shallow (34 to 71% of their depth). HSE06's gaps of GaN and AlN are 8% too narrow, and the other hybrids' 5 to 16% too wide. Oxides' gaps may be further off.", "relaxation_energies": "Missed. 20 were too large by 0.17 eV on average (53% of the measured mean), as an offset and not a factor, and the other hybrids' were larger still. In GaN about 0.07 eV of that comes from how the measured ones are defined. Changes within a host were good to 28%, and those over 0.1 eV had the right sign in 96% of pairs. Ten phonon energies were 37% too low, largely as they leave out the ions beyond the cell.", "light": "Missed. All 16 energies were too low, by 0.45 eV on average (17%; DD-r²SCAN's missed by 12% and HISS's by 11%) and by up to 1.3 in ZnO, though changes over 0.2 eV within a host all had the right sign. Ten widths in GaN were within 11% on average, but their order was unreliable.", "cross_sections": "Missed badly. 30 of 44 got a value. The 16 that release under three times their relaxation energy were off by a median factor of 10, and by up to 10⁵. The other 14 were off by a median factor of about 6,000, and by up to 10¹⁰ or more, nearly all too low, as were all 7 at attractive centres.", "barriers": "Missed. The cross-sections' own had a value for only 11, which missed by 0.02 eV on average, or as much as their size. Of the 16 classical barriers on the curves, 8 were under 0.1 eV, and the rest were 0.12 to 2.3 eV. So a high barrier or a small cross-section here doesn't show that the real capture is slow."}, "known_error": "A random sample, of 69 levels of 25 defects, was repeated in HSE06 in a cell about twice as large, at one k-point. In gaps over 2 eV the levels moved by 0.3% of the gap on average, the relaxation energies by 1.5% of their mean and the barriers by 5% of theirs. In narrower gaps those were 1.3%, 7% and 27%, the last mostly in a few cases. Cross-sections typically moved under twofold, but at worst by over 10⁵ (in Ge). By the later, fuller set of those repeats, about one in nine distances between the minima, and one in seven Huang–Rhys factors, moved by 10% or more. Searching 26 crossings in all coordinates changed their barriers by about 20% of their mean, and lowered 5 by over 0.1 eV. In a small cell, VASP's HSE06 repeated 172 sums of the two relaxation energies to 0.3% of their mean in the wider gaps, and to 0.5% in the narrower. In one more it ended in another electronic state, and was 55% higher. A barrier that rests on an extended curve is rough. Searching 61 defects again, with three times the random moves, found a lower state at 7 of their 183 stable charges (4%).", "definitions": "Q is the mass-weighted distance along the straight line from the higher charge's minimum (x = 0) to the lower's (x = 1). A charge's relaxation energy is its energy at the other's structure above its own minimum. Its phonon energy is from the cell's curvature along Q about that minimum, and its Huang–Rhys factor counts the phonons in its relaxation. A barrier on the curves is the least classical energy at which the two states meet, with the carrier at its band's edge. Tunnelling or a crossing off the line can make a real activation energy far lower, and a repulsive centre's field adds to it. Marcus's is (released − λ)²/4λ, for the mean relaxation energy λ, where the two are within twofold. A capture is inverted if it releases more than the final charge's relaxation energy. Light's energies are vertical ones, between the level and that band's edge. They're given where they lie in the gap and both charges keep the carrier on the defect, and don't show that it glows. A width is at half height, for a Gaussian. It takes one vibration along the line for all those in the cell, and so is narrower than they would give wherever soft and stiff ones both take part. A cross-section is for direct capture by many phonons alone, into one final structure, and is the coefficient over √(3kT/m), with the density-of-states mass. It leaves out capture through excited or hydrogen-like states, other vibrations, Auger capture and light, so a real one can be far larger. The carrier is taken to be in its band, though many oxides trap holes by themselves. A host's atom between the sites, with an empty site beside it, has sometimes just swung aside by about 1 Å, with its bonds whole. A small v is a vacancy.", "notes_with_values_in_HSE06_unless_they_name_another_method": ["Some of these results are doubtful; see the notes after them."], "band_gap_eV": {"HSE06": 3.14, "DD-r²SCAN": 3.5, "HISS": 3.68, "r²SCAN": 2.61}, "level_above_valence_band_eV": {"HSE06": 0.18, "DD-r²SCAN": 0.34, "HISS": 0.41, "r²SCAN": -0.07}, "distance_between_the_minima_u½Å": {"HSE06": 1.08, "DD-r²SCAN": 1.09, "HISS": 1.09, "r²SCAN": 0.96}, "longest_move_of_an_atom_Å": {"HSE06": 0.14, "DD-r²SCAN": 0.14, "HISS": 0.14, "r²SCAN": 0.12}, "part_of_each_relaxation_energy_from_ions_beyond_the_cell_eV": 0.09, "states": [{"charge": 1, "net_spin_μB": 1, "structure_in_HSE06": "One Sc lies on a 4-fold site of Si, with 5 C at 2.09 to 2.93 Å. One P lies on a 4-fold site of Si, with 4 C at 1.75 to 1.83 Å. Those two atoms are 3.19 Å apart.", "relaxation_energy_eV": {"HSE06": 0.36, "DD-r²SCAN": 0.4, "HISS": 0.49, "r²SCAN": 0.2}, "phonon_energy_meV": {"HSE06": 48, "DD-r²SCAN": 50, "HISS": 54, "r²SCAN": 40}, "Huang_Rhys_factor": {"HSE06": 6.5, "DD-r²SCAN": 6.9, "HISS": 8.2, "r²SCAN": 3.6}}, {"charge": 0, "net_spin_μB": 0, "structure_in_HSE06": "One Sc lies on a 4-fold site of Si, with 4 C at 2.09 to 2.14 Å. One P lies on a 4-fold site of Si, with 4 C at 1.75 to 1.83 Å. Those two atoms are 3.13 Å apart.", "relaxation_energy_eV": {"HSE06": 0.45, "DD-r²SCAN": 0.47, "HISS": 0.53, "r²SCAN": 0.35}, "phonon_energy_meV": {"HSE06": 51, "DD-r²SCAN": 53, "HISS": 56, "r²SCAN": 49}, "Huang_Rhys_factor": {"HSE06": 7.8, "DD-r²SCAN": 8.1, "HISS": 8.6, "r²SCAN": 6.1}}], "electron_capture": {"reaction": "P_Si–Sc_Si(+1) + e⁻ → P_Si–Sc_Si(0)", "centre": "attractive", "energy_released_eV": {"HSE06": 2.96, "DD-r²SCAN": 3.16, "HISS": 3.27, "r²SCAN": 2.68}, "barrier_on_the_curves_eV": {"HSE06": "over 2.5", "DD-r²SCAN": "over 2.5", "HISS": "over 2.5", "r²SCAN": "over 2.5"}, "Marcus's_barrier_eV": {"HSE06": "over 2.5", "DD-r²SCAN": "over 2.5", "HISS": "over 2.5", "r²SCAN": "over 2.5"}, "emitted_light_eV": {"HSE06": 2.51, "DD-r²SCAN": 2.68, "HISS": 2.74, "r²SCAN": 2.33}, "its_width_at_0_K_eV": {"HSE06": 0.41, "DD-r²SCAN": 0.42, "HISS": 0.44, "r²SCAN": 0.38}, "doubts_on_the_cross_section": "In HSE06 the capture releases over three times its relaxation energy, where one vibration gives far too little, and other routes usually take over. An attractive centre often captures much faster through its hydrogen-like states.", "direct_multiphonon_cross_section_at_300_K_cm²": {"HSE06": "under 1e-24", "DD-r²SCAN": "under 1e-24", "HISS": "under 1e-24", "r²SCAN": "under 1e-24"}, "in_HSE06": {"coupling_eV_per_u½Å": 0.018, "coupling_taken_at": "P_Si–Sc_Si(0)", "Sommerfeld_factor_at_300_K": 9.5}}, "hole_capture": {"reaction": "P_Si–Sc_Si(0) + h⁺ → P_Si–Sc_Si(+1)", "centre": "neutral", "energy_released_eV": {"HSE06": 0.18, "DD-r²SCAN": 0.34, "HISS": 0.41, "r²SCAN": -0.07}, "barrier_on_the_curves_eV": {"HSE06": 0.03, "DD-r²SCAN": 0.0, "HISS": 0.0}, "Marcus's_barrier_eV": {"HSE06": 0.03, "DD-r²SCAN": 0.0, "HISS": 0.01, "r²SCAN": 0.11}, "absorbed_light_that_frees_the_carrier_eV": {"HSE06": 0.63, "DD-r²SCAN": 0.82, "HISS": 0.94, "r²SCAN": 0.28}, "direct_multiphonon_cross_section_at_300_K_cm²": {"HSE06": 5.6e-15, "DD-r²SCAN": 1.5e-14, "HISS": 1.1e-14, "r²SCAN": 9.6e-17}, "its_range_among_the_hybrids_in_decades": 0.4, "in_HSE06": {"coupling_eV_per_u½Å": 0.055, "coupling_taken_at": "P_Si–Sc_Si(+1)", "Sommerfeld_factor_at_300_K": 1.0, "coefficient_at_300_K_cm³_per_s": 5.1e-08, "cross_section_cm²": {"150 K": 8.2e-15, "450 K": 4.4e-15}, "its_activation_energy_near_300_K_eV": -0.01}}, "agreement_between_methods": {"the_level_lies": {"in the gap's lower half": "HSE06, DD-r²SCAN and HISS", "outside the gap": "r²SCAN"}, "the_lower_barrier_on_the_curves_is": {"the hole's": "HSE06, DD-r²SCAN, HISS and r²SCAN"}, "the_electron's_capture_is": {"inverted": "HSE06, DD-r²SCAN, HISS and r²SCAN"}, "the_hole's_capture_is": {"not inverted": "HSE06, DD-r²SCAN, HISS and r²SCAN"}, "range_of_λ_among_the_hybrids_as_percent_of_its_mean": 23}, "atoms_in_HSE06": {"orbital_that_takes_the_carrier": "By Löwdin's projections at x = 0.5 and one k-point, which can make like atoms differ, it has 45% on C7 (mostly p), 12% on Sc1 (mostly d), 6% on C10 (mostly p) and 6% on C11 (mostly p), and 8% on the half of the atoms that is furthest from the defect.", "bonds_and_near_distances_that_change_most_Å_from_+1_to_0": ["C8–Sc1 2.935 → 3.001", "C7–Sc1 2.155 → 2.094", "Si1–C7 1.881 → 1.830", "Si3–C7 1.866 → 1.826", "Si2–C7 1.865 → 1.825", "Si2–C9 1.871 → 1.898"], "columns": "atom | place at x = 0, in Å from the defect's middle | move to x = 1, in Å | moments at x = 0 and 1, in μB | Bader charges likewise", "nearest_atoms": ["Sc1 | -0.79 -1.39 -0.07 | 0.00 0.07 0.05 | 0.13 0.00 | 1.80 1.80", "P1 | 0.79 1.39 0.07 | 0.01 -0.01 -0.01 | 0.00 0.00 | 2.63 2.62", "C1 | 0.93 -0.23 -0.59 | 0.03 0.01 -0.02 | 0.01 0.00 | -2.58 -2.61", "C2 | 2.25 2.27 -0.52 | 0.01 0.00 0.00 | 0.00 0.00 | -2.63 -2.64", "C3 | 0.76 1.37 1.89 | 0.00 0.00 0.00 | 0.00 0.00 | -2.61 -2.60", "C4 | -0.73 2.22 -0.53 | 0.00 -0.01 0.00 | 0.00 0.00 | -2.60 -2.60", "C5 | -2.50 -0.33 -0.61 | -0.03 0.01 -0.02 | 0.02 0.00 | -2.73 -2.77", "C6 | -0.79 -1.32 2.08 | 0.00 0.00 0.05 | 0.00 0.00 | -2.75 -2.77", "C7 | -0.80 -3.46 -0.67 | 0.00 0.13 0.03 | 0.44 0.00 | -2.35 -2.77", "C8 | -0.78 -1.31 -3.00 | 0.00 0.00 -0.02 | 0.02 0.00 | -2.81 -2.84", "Si1 | -0.79 -3.15 -2.52 | 0.00 0.01 0.07 | 0.04 0.00 | 2.85 2.87", "Si2 | 0.80 -4.03 0.10 | -0.06 0.02 -0.04 | 0.04 0.00 | 2.86 2.88", "Si3 | -2.40 -4.03 0.10 | 0.06 0.02 -0.04 | 0.04 0.00 | 2.86 2.87", "C9 | 0.75 -3.97 1.97 | 0.00 0.00 -0.01 | 0.00 0.00 | -2.86 -2.86", "C10 | 0.76 -5.78 -0.56 | 0.01 0.00 0.01 | 0.06 0.00 | -2.80 -2.86", "C11 | -2.34 -5.79 -0.56 | -0.01 0.00 0.01 | 0.05 0.00 | -2.81 -2.86"]}, "curves_in_HSE06": {"columns": "x | Q in u½Å | the cell's energy in eV above its own minimum, of P_Si–Sc_Si(+1) | of P_Si–Sc_Si(0). Brackets mark a point that the curve leaves out, as one charge's electrons are changing their state there or before it, and a dash one that wasn't obtained.", "points": ["-2.79 | -3.02 | 2.587 | 4.732", "-2.04 | -2.21 | 1.395 | 3.150", "-1.34 | -1.45 | 0.603 | 1.919", "-0.67 | -0.73 | 0.149 | 0.996", "0.00 | 0.00 | 0.000 | 0.362", "0.25 | 0.27 | 0.020 | 0.205", "0.50 | 0.54 | 0.076 | 0.092", "0.75 | 0.81 | 0.165 | 0.023", "1.00 | 1.08 | 0.275 | 0.000", "1.62 | 1.75 | (0.523) | 0.141", "2.27 | 2.46 | – | 0.601", "2.94 | 3.18 | – | 1.399", "3.65 | 3.95 | – | 2.599"]}, "host_crystal": {"primitive_cell_Å": ["3.0779 0.0000 0.0000", "-1.5390 2.6655 0.0000", "0.0000 0.0000 10.0772"], "supercell_matrix": [[0, 4, 0], [2, -1, -1], [-5, -2, 0]], "nearest_image_Å": 12.3, "means_over_directions_in_r²SCAN": {"optical_permittivity": 6.64, "static_permittivity": 10.0, "mean_longitudinal_optical_phonon_meV": 121}, "masses_of_one_band_and_valley_in_HSE06": {"electron": {"density_of_states": 0.35, "harmonic_mean": 0.34}, "hole": {"density_of_states": 1.6, "harmonic_mean": 0.68}}}, "notes_on_the_results": {"notes_with_values_in_HSE06_unless_they_name_another_method": ["In r²SCAN the level lies outside the gap, so one of the two charges would give up its carrier to a band."]}, "run_times": ["HSE06 relaxation and search for lower electronic states in our DFT code, 3 runs (160 atoms): 23 to 26 s each on one H100.", "HSE06 in our DFT code: both charges' relaxations, the points of both curves, and the searches for lower electronic states (160 atoms): 153 s on one H100.", "HSE06 relaxation of the perfect supercell, and band edges in the primitive cell, in our DFT code (160 atoms): 12 s on one H200.", "HSE06 electron–phonon couplings with the band edges in our DFT code (160 atoms): 92 s on one H100.", "DD-r²SCAN in our DFT code: both charges' relaxations, the points of both curves, and the searches for lower electronic states (160 atoms): 208 s on one H100.", "DD-r²SCAN relaxation of the perfect supercell, and band edges in the primitive cell, in our DFT code (160 atoms): 15 s on one H100.", "HISS in our DFT code: both charges' relaxations, the points of both curves, and the searches for lower electronic states (160 atoms): 248 s on one H100.", "HISS relaxation of the perfect supercell, and band edges in the primitive cell, in our DFT code (160 atoms): 33 s on one H200.", "r²SCAN in our DFT code: both charges' relaxations, the points of both curves, and the searches for lower electronic states (160 atoms): 812 s on 32 vCPUs (Intel Xeon 6975P-C).", "r²SCAN relaxation of the perfect supercell, and band edges in the primitive cell, in our DFT code (160 atoms): 17 s on 32 vCPUs (AMD EPYC)."]}